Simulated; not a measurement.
{"formula": "C22H18N4O6", "space_group": "P-1", "property": "refractive index and optical absorption", "method": {"name": "r²SCAN+rVV10 by independent particles, moved to HSE06's gap, without excitons, local fields, phonons or spin–orbit coupling", "program": "dft", "known_error": "In our tests on three crystals of molecules or rare-gas atoms the refractive index was 6 to 9% too high, partly because their relaxed cells are denser than the measured ones."}, "notes": ["Local fields, which are strong in a molecule or a molecular ion, would lower the index most along its bonds, and can halve the birefringence, though they hardly changed a carbonate's.", "The onsets rest on HSE06's gap, which is too narrow in such crystals, and leave out excitons, which lower a real edge and so take back much of that error, or reverse it. In our two tests, that gap lay 0.3 and 0.4 eV above the measured edge of absorption.", "Coordinates of k are in the reciprocal axes of the conventional cell.", "The remaining notes are on the crystal's structure and ground state.", "In a crystal of molecules, the gap in r²SCAN+rVV10 was typically 35 to 45% narrower than by G₀W₀ in our tests."], "values": {"refractive_index_at_long_wavelengths": 1.9, "electronic_permittivity": 3.63, "refractive_index_at_589_nm": 2.01, "refractive_index_at_589_nm_by_polarisation": {"at 46° from a": 1.53, "at 6° from b": 2.09, "at 36° from c": 2.33}, "birefringence_at_long_wavelengths": 0.642, "birefringence_at_589_nm": 0.803, "abbe_number": 9.2, "onset_of_direct_absorption_at_1_per_μm_eV": 3.21, "onset_above_band_gap_eV": 0.33, "onset_of_direct_absorption_at_10_per_μm_eV": 3.39, "direct_absorption_at_589_nm_per_μm": 0, "efficiency_of_an_ideal_solar_cell_0.5_μm_thick_by_direct_absorption_percent": 2.5}, "structure": {"cell": {"a": 4.824, "b": 9.736, "c": 10.139, "alpha": 99.48, "beta": 102.98, "gamma": 89.82}, "sites": [["C", "2i", 0.0192, 0.4125, 0.265], ["C", "2i", 0.0454, 0.8628, 0.7057], ["C", "2i", 0.0618, 0.0052, 0.6952], ["C", "2i", 0.0782, 0.8982, 0.2315], ["C", "2i", 0.1196, 0.1761, 0.2056], ["C", "2i", 0.1467, 0.6191, 0.6479], ["C", "2i", 0.1833, 0.7563, 0.632], ["C", "2i", 0.2449, 0.9389, 0.1464], ["C", "2i", 0.2646, 0.0763, 0.1325], ["C", "2i", 0.362, 0.7924, 0.5444], ["C", "2i", 0.4787, 0.4301, 0.948], ["H", "2i", 0.0556, 0.5174, 0.2493], ["H", "2i", 0.0598, 0.7892, 0.2389], ["H", "2i", 0.1869, 0.0403, 0.6302], ["H", "2i", 0.2536, 0.5365, 0.5959], ["H", "2i", 0.2576, 0.339, 0.1237], ["H", "2i", 0.3593, 0.8604, 0.0928], ["H", "2i", 0.3879, 0.1107, 0.0662], ["H", "2i", 0.4445, 0.3231, 0.7112], ["H", "2i", 0.4465, 0.8986, 0.5577], ["O", "2i", 0.3831, 0.3259, 0.983], ["O", "2i", 0.4088, 0.2525, 0.6214], ["O", "2i", 0.4554, 0.5653, 0.1645], ["N", "2i", 0.1426, 0.3134, 0.1942], ["N", "2i", 0.4168, 0.6985, 0.4495]], "relaxed_in": "r²SCAN+rVV10", "starting_structure": "a measured one from the Crystallography Open Database"}, "ground_state": {"method": "r²SCAN+rVV10", "program": "dft", "energy_above_hull_meV_per_atom": 272, "magnetic_order": "none"}, "notes_on_the_results": {"notes": ["Every transition is moved up by 0.87 eV, which makes the least direct gap 3.13 eV, as in HSE06. The band gap in HSE06 is 2.87 eV, and without phonons nothing is absorbed between the two.", "The transition across r²SCAN+rVV10's least direct gap, at the zone-boundary point k = (0, 0, 0.5), is forbidden or nearly so: its Kane energy 2|p|²/m is under 0.01 eV. The first transition at that point whose mean Kane energy is 1 eV or more lies 0.79 eV higher.", "Some polarisation reaches 1 per μm at 3.19 eV, and at 3.41 eV all of them do, a spread of 0.22 eV. The first polarisation lies at 35° from c and the last at 41° from a, 84° apart.", "Up to 10 eV, the mean ε₂, smoothed by 0.1 eV, has peaks of 5.2 at 3.6 eV, 3.0 at 4.3 eV, 3.6 at 6.3 eV and 1.2 at 8.7 eV.", "Sunlight (AM1.5G) offers 2.6 mA/cm² above the band gap of 2.87 eV, of which a film 500 nm thick on a mirror, with no reflection at its front, absorbs 1.1 by direct transitions. With only the radiative loss of a perfect absorber with that gap, a film's efficiency would be 2.5%.", "The remaining notes are on the crystal's structure and ground state.", "Its volume ends 6% smaller than in the measured structure from which it began. The calculation leaves out thermal and zero-point expansion."]}, "run_times": {"this_property": ["HSE06 single point with band energies (50 atoms, 30 k-points, bands at 7 k-points): 46 s on 32 vCPUs (Intel Xeon).", "r²SCAN+rVV10 single point with independent-particle optics (50 atoms, 48 k-points, 196 bands, k·p interpolation between the k-points): 26 s on 16 vCPUs (AMD EPYC).", "r²SCAN+rVV10 single point with independent-particle optics (50 atoms, 48 k-points, 1 k-point for the optics, 64 empty bands): 17 s on 16 vCPUs (AMD EPYC).", "Together these used 36 vCPU-minutes."]}}